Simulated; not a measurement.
{"formula": "AgBi(SO4)2", "space_group": "R-3", "property": "Bader charges", "method": {"name": "r²SCAN, with Bader's analysis of the density", "program": "our DFT code", "known_error": "In our tests on over 100 crystals, our DFT code's and VASP's mean charges of an element differed by 0.01 e in the median, and by about 0.3 e at most, in perchlorates, where our DFT code's match a calculation with all the electrons."}, "notes": ["A Bader charge is not an oxidation state: in a salt it's usually smaller, and in an alloy it also counts how the atoms share the space.", "Our own script averages the atoms' charges, and gives any maximum of the density on a bond between two like atoms of a non-metal or metalloid to those atoms.", "The values leave out spin–orbit coupling.", "The remaining notes are on the crystal's structure and ground state.", "r²SCAN puts Cu's and Ag's filled d levels too high, so such a compound's gap is typically 0.8 to 1.5 eV too narrow, and can close.", "With spin–orbit coupling a gap in r²SCAN is usually too narrow, so it needn't be nearer the real one than the gap without."], "values": {"mean_charges_e": {"Ag": 0.81, "Bi": 2.2, "S": 4.05, "O": -1.39}, "mean_basin_volumes_Å3": {"Ag": 18.9, "Bi": 17.5, "S": 3.5, "O": 14.0}}, "structure": {"cell": {"a": 5.037, "c": 21.271}, "sites": [["Ag", "3a", 0, 0, 0], ["Bi", "3b", 0, 0, 0.5], ["S", "6c", 0, 0, 0.2568], ["O", "6c", 0, 0, 0.3247], ["O", "18f", 0.0277, 0.2907, 0.7684]], "relaxed_in": "r²SCAN", "starting_structure": "a calculated one from the Alexandria database"}, "ground_state": {"method": "r²SCAN", "program": "our DFT code", "energy_above_hull_meV_per_atom": 32, "magnetic_order": "none"}, "run_times": {"this_property": ["Our DFT code, r²SCAN single point with Bader charges (12 atoms, 256 k-points): 13 s on 4 vCPUs (AMD EPYC)."]}}